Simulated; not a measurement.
{"material": "amorphous P₀.₇Hf₀.₃O₂.₃₅ on GaN", "family": "amorphous insulators on GaN and silicon carbide", "design": {"channel": "GaN", "host": "P", "guest": "Hf", "share": 0.3, "nitrogen": 0}, "what": "one periodic stack of amorphous P₀.₇Hf₀.₃O₂.₃₅ and GaN(0001), with two interfaces", "formula": "Ga120Hf10H18N120O89P24", "method": "Quenched from the melt with the learned potential PET-MAD, and partly relaxed in r²SCAN with the channel's inner planes held. The barriers use this stack's line-up, HSE06 edges for the channel, and dielectric-dependent PBE0 edges for the vibrating glass. The channel is two mirrored halves, whose backs are capped with hydrogen and face each other across a gap.", "check_against_measurements": {"summary": "Barriers for holes were compared with 18 photoemission values from three groups, mostly of simple oxides on GaN. A change of insulator within one group's values was 0.63 eV off, against 1.03 eV for predicting no change, but among the metal oxides alone it was hardly better than predicting no change. Barriers for electrons failed the same check (1.6 eV off, no better than no change), and oxynitrides, the interface's own dipole and the other properties are unchecked.", "properties": {"barrier for holes": {"bar": "missed, with an error in a change of 0.63 eV, where 0.5 was allowed and predicting no change gives 1.03", "least_change_taken_as_resolved": "0.65 eV"}}, "failed": {"barrier for electrons": "an error in a change of 1.63 eV, against a bar of 0.50 and 1.60 for predicting no change"}}, "known_limit": "Against 12 measured cases on GaN and SiC, ten of this method's conduction edges were within about 0.8 eV, as often high as low. MgO's was about 3 eV too low, and that of an oxide of Al and Ti 1.5 eV too high. So a change in the barrier for electrons between insulators was no better than predicting none.", "caveats": ["By our own rule, a cell is partly crystallised if its cations' strongest Bragg peak is over half a perfect crystal's. Glassy ones have 0.15 to 0.4 of it, and some lie between.", "The hybrid's gaps of these glasses can miss those of real films by about 2 eV either way. Silica's is 9.9 eV against a measured 8.9 (Afanas'ev and Stesmans, 2000), and MgO's barriers on GaN are 2.3 eV for holes and 0.1 for electrons, against a measured 1.2 and 2.8 (Supardan and colleagues, 2019)."], "quench_ps": 14.4, "partly_crystallised": false, "strongest_bragg_peak_of_the_cations": 0.204, "barriers_ev": {"electrons": 3.578, "holes": 2.176}, "r2scan_gap_at_one_k_point_ev": 1.597, "largest_force_left_ev_angstrom": 0.107, "structure_from_learned_potential": {"lattice_angstrom": [[9.567, 5.524, 0.0], [-9.567, 5.524, 0.0], [0.0, 0.0, 47.056]], "sites_fractional": [["Ga", 0.9969, 0.5042, 0.5963], ["Ga", 0.17, 0.8366, 0.6006], ["Ga", 0.9975, 0.9969, 0.5959], ["Ga", 0.1651, 0.3329, 0.5891], ["Ga", 0.3351, 0.6684, 0.5961], ["Ga", 0.3351, 0.1663, 0.5964], ["Ga", 0.5005, 0.4991, 0.5959], ["Ga", 0.6682, 0.8371, 0.5951], ["Ga", 0.5074, 0.0043, 0.5959], ["Ga", 0.6629, 0.3307, 0.5947], ["Ga", 0.8221, 0.6629, 0.5998], ["Ga", 0.8355, 0.165, 0.5939], ["N", 0.1681, 0.6705, 0.5838], ["N", 0.3353, 0.9975, 0.5834], ["N", 0.1643, 0.1649, 0.5825], ["N", 0.3332, 0.4992, 0.5822], ["N", 0.5008, 0.8353, 0.5825], ["N", 0.4962, 0.3315, 0.5816], ["N", 0.6637, 0.6683, 0.5825], ["N", 0.8355, 0.9994, 0.5802], ["N", 0.6723, 0.1694, 0.5812], ["N", 0.8276, 0.5012, 0.5831], ["N", 0.9986, 0.8279, 0.5854], ["N", 0.0004, 0.3382, 0.5822], ["Ga", 0.1672, 0.6683, 0.542], ["Ga", 0.3331, 0.9984, 0.5418], ["Ga", 0.1663, 0.1646, 0.5404], ["Ga", 0.3353, 0.5017, 0.5403], ["Ga", 0.5006, 0.8342, 0.5412], ["Ga", 0.4992, 0.3329, 0.5408], ["Ga", 0.6673, 0.6673, 0.5413], ["Ga", 0.8336, 0.9994, 0.5401], ["Ga", 0.6669, 0.1668, 0.5404], ["Ga", 0.832, 0.5008, 0.5416], ["Ga", 0.9998, 0.8312, 0.5427], ["Ga", 0.9985, 0.3343, 0.5402], ["N", 0.0, 0.5, 0.5275], ["N", 0.1667, 0.8333, 0.5275], ["N", 0.0, 0.0, 0.5275], ["N", 0.1667, 0.3333, 0.5275], ["N", 0.3333, 0.6667, 0.5275], ["N", 0.3333, 0.1667, 0.5275], ["N", 0.5, 0.5, 0.5275], ["N", 0.6667, 0.8333, 0.5275], ["N", 0.5, 0.0, 0.5275], ["N", 0.6667, 0.3333, 0.5275], ["N", 0.8333, 0.6667, 0.5275], ["N", 0.8333, 0.1667, 0.5275], ["Ga", 0.0, 0.5, 0.4859], ["Ga", 0.1667, 0.8333, 0.4859], ["Ga", 0.0, 0.0, 0.4859], ["Ga", 0.1667, 0.3333, 0.4859], ["Ga", 0.3333, 0.6667, 0.4859], ["Ga", 0.3333, 0.1667, 0.4859], ["Ga", 0.5, 0.5, 0.4859], ["Ga", 0.6667, 0.8333, 0.4859], ["Ga", 0.5, 0.0, 0.4859], ["Ga", 0.6667, 0.3333, 0.4859], ["Ga", 0.8333, 0.6667, 0.4859], ["Ga", 0.8333, 0.1667, 0.4859], ["N", 0.1667, 0.6667, 0.4723], ["N", 0.3333, 1.0, 0.4723], ["N", 0.1667, 0.1667, 0.4723], ["N", 0.3333, 0.5, 0.4723], ["N", 0.5, 0.8333, 0.4723], ["N", 0.5, 0.3333, 0.4723], ["N", 0.6667, 0.6667, 0.4723], ["N", 0.8333, 1.0, 0.4723], ["N", 0.6667, 0.1667, 0.4723], ["N", 0.8333, 0.5, 0.4723], ["N", 0.0, 0.8333, 0.4723], ["N", 1.0, 0.3333, 0.4723], ["Ga", 0.1667, 0.6667, 0.4307], ["Ga", 0.3333, 1.0, 0.4307], ["Ga", 0.1667, 0.1667, 0.4307], ["Ga", 0.3333, 0.5, 0.4307], ["Ga", 0.5, 0.8333, 0.4307], ["Ga", 0.5, 0.3333, 0.4307], ["Ga", 0.6667, 0.6667, 0.4307], ["Ga", 0.8333, 1.0, 0.4307], ["Ga", 0.6667, 0.1667, 0.4307], ["Ga", 0.8333, 0.5, 0.4307], ["Ga", 0.0, 0.8333, 0.4307], ["Ga", 1.0, 0.3333, 0.4307], ["N", 0.0, 0.5, 0.4171], ["N", 0.1667, 0.8333, 0.4171], ["N", 0.0, 0.0, 0.4171], ["N", 0.1667, 0.3333, 0.4171], ["N", 0.3333, 0.6667, 0.4171], ["N", 0.3333, 0.1667, 0.4171], ["N", 0.5, 0.5, 0.4171], ["N", 0.6667, 0.8333, 0.4171], ["N", 0.5, 0.0, 0.4171], ["N", 0.6667, 0.3333, 0.4171], ["N", 0.8333, 0.6667, 0.4171], ["N", 0.8333, 0.1667, 0.4171], ["Ga", 0.0, 0.5, 0.3755], ["Ga", 0.1667, 0.8333, 0.3755], ["Ga", 0.0, 0.0, 0.3755], ["Ga", 0.1667, 0.3333, 0.3755], ["Ga", 0.3333, 0.6667, 0.3755], ["Ga", 0.3333, 0.1667, 0.3755], ["Ga", 0.5, 0.5, 0.3755], ["Ga", 0.6667, 0.8333, 0.3755], ["Ga", 0.5, 0.0, 0.3755], ["Ga", 0.6667, 0.3333, 0.3755], ["Ga", 0.8333, 0.6667, 0.3755], ["Ga", 0.8333, 0.1667, 0.3755], ["N", 0.1667, 0.6667, 0.3619], ["N", 0.3333, 1.0, 0.3619], ["N", 0.1667, 0.1667, 0.3619], ["N", 0.3333, 0.5, 0.3619], ["N", 0.5, 0.8333, 0.3619], ["N", 0.5, 0.3333, 0.3619], ["N", 0.6667, 0.6667, 0.3619], ["N", 0.8333, 1.0, 0.3619], ["N", 0.6667, 0.1667, 0.3619], ["N", 0.8333, 0.5, 0.3619], ["N", 0.0, 0.8333, 0.3619], ["N", 1.0, 0.3333, 0.3619], ["H", 0.3333, 1.0, 0.3402], ["H", 0.1667, 0.1667, 0.3402], ["H", 0.3333, 0.5, 0.3402], ["H", 0.5, 0.8333, 0.3402], ["H", 0.6667, 0.6667, 0.3402], ["H", 0.6667, 0.1667, 0.3402], ["H", 0.8333, 0.5, 0.3402], ["H", 0.0, 0.8333, 0.3402], ["H", 1.0, 0.3333, 0.3402], ["Ga", 0.9981, 0.5011, 0.0004], ["Ga", 0.169, 0.8344, 0.0015], ["Ga", 0.9974, 0.9907, 0.9998], ["Ga", 0.1722, 0.3295, 0.9989], ["Ga", 0.324, 0.6536, 0.0006], ["Ga", 0.3258, 0.1713, 0.9966], ["Ga", 0.4914, 0.4947, 0.998], ["Ga", 0.6681, 0.8294, 0.0018], ["Ga", 0.5061, 0.999, 0.9988], ["Ga", 0.6669, 0.3255, 0.0027], ["Ga", 0.8276, 0.6582, 0.0015], ["Ga", 0.8471, 0.17, 0.0013], ["N", 0.1659, 0.667, 0.0135], ["N", 0.3391, 0.0056, 0.0119], ["N", 0.1585, 0.1566, 0.0141], ["N", 0.3334, 0.498, 0.0151], ["N", 0.4948, 0.8243, 0.0122], ["N", 0.4994, 0.3305, 0.0117], ["N", 0.6629, 0.6597, 0.0142], ["N", 0.8345, 0.9971, 0.0135], ["N", 0.6742, 0.1611, 0.0145], ["N", 0.8307, 0.4942, 0.0151], ["N", 0.9962, 0.8247, 0.0142], ["N", 0.0084, 0.341, 0.014], ["Ga", 0.1666, 0.6666, 0.0553], ["Ga", 0.335, 0.0023, 0.0541], ["Ga", 0.166, 0.1655, 0.0549], ["Ga", 0.3337, 0.4997, 0.0555], ["Ga", 0.4988, 0.8319, 0.0546], ["Ga", 0.4989, 0.3331, 0.0543], ["Ga", 0.6657, 0.6648, 0.0552], ["Ga", 0.8342, 0.9999, 0.0553], ["Ga", 0.6678, 0.1654, 0.0556], ["Ga", 0.8334, 0.4995, 0.0559], ["Ga", 0.9993, 0.8325, 0.0554], ["Ga", 0.002, 0.335, 0.0552], ["N", 0.0, 0.5, 0.0688], ["N", 0.1667, 0.8333, 0.0688], ["N", 0.0, 0.0, 0.0688], ["N", 0.1667, 0.3333, 0.0688], ["N", 0.3333, 0.6667, 0.0688], ["N", 0.3333, 0.1667, 0.0688], ["N", 0.5, 0.5, 0.0688], ["N", 0.6667, 0.8333, 0.0688], ["N", 0.5, 0.0, 0.0688], ["N", 0.6667, 0.3333, 0.0688], ["N", 0.8333, 0.6667, 0.0688], ["N", 0.8333, 0.1667, 0.0688], ["Ga", 0.0, 0.5, 0.1104], ["Ga", 0.1667, 0.8333, 0.1104], ["Ga", 0.0, 0.0, 0.1104], ["Ga", 0.1667, 0.3333, 0.1104], ["Ga", 0.3333, 0.6667, 0.1104], ["Ga", 0.3333, 0.1667, 0.1104], ["Ga", 0.5, 0.5, 0.1104], ["Ga", 0.6667, 0.8333, 0.1104], ["Ga", 0.5, 0.0, 0.1104], ["Ga", 0.6667, 0.3333, 0.1104], ["Ga", 0.8333, 0.6667, 0.1104], ["Ga", 0.8333, 0.1667, 0.1104], ["N", 0.1667, 0.6667, 0.124], ["N", 0.3333, 1.0, 0.124], ["N", 0.1667, 0.1667, 0.124], ["N", 0.3333, 0.5, 0.124], ["N", 0.5, 0.8333, 0.124], ["N", 0.5, 0.3333, 0.124], ["N", 0.6667, 0.6667, 0.124], ["N", 0.8333, 1.0, 0.124], ["N", 0.6667, 0.1667, 0.124], ["N", 0.8333, 0.5, 0.124], ["N", 0.0, 0.8333, 0.124], ["N", 1.0, 0.3333, 0.124], ["Ga", 0.1667, 0.6667, 0.1656], ["Ga", 0.3333, 1.0, 0.1656], ["Ga", 0.1667, 0.1667, 0.1656], ["Ga", 0.3333, 0.5, 0.1656], ["Ga", 0.5, 0.8333, 0.1656], ["Ga", 0.5, 0.3333, 0.1656], ["Ga", 0.6667, 0.6667, 0.1656], ["Ga", 0.8333, 1.0, 0.1656], ["Ga", 0.6667, 0.1667, 0.1656], ["Ga", 0.8333, 0.5, 0.1656], ["Ga", 0.0, 0.8333, 0.1656], ["Ga", 1.0, 0.3333, 0.1656], ["N", 0.0, 0.5, 0.1792], ["N", 0.1667, 0.8333, 0.1792], ["N", 0.0, 0.0, 0.1792], ["N", 0.1667, 0.3333, 0.1792], ["N", 0.3333, 0.6667, 0.1792], ["N", 0.3333, 0.1667, 0.1792], ["N", 0.5, 0.5, 0.1792], ["N", 0.6667, 0.8333, 0.1792], ["N", 0.5, 0.0, 0.1792], ["N", 0.6667, 0.3333, 0.1792], ["N", 0.8333, 0.6667, 0.1792], ["N", 0.8333, 0.1667, 0.1792], ["Ga", 0.0, 0.5, 0.2208], ["Ga", 0.1667, 0.8333, 0.2208], ["Ga", 0.0, 0.0, 0.2208], ["Ga", 0.1667, 0.3333, 0.2208], ["Ga", 0.3333, 0.6667, 0.2208], ["Ga", 0.3333, 0.1667, 0.2208], ["Ga", 0.5, 0.5, 0.2208], ["Ga", 0.6667, 0.8333, 0.2208], ["Ga", 0.5, 0.0, 0.2208], ["Ga", 0.6667, 0.3333, 0.2208], ["Ga", 0.8333, 0.6667, 0.2208], ["Ga", 0.8333, 0.1667, 0.2208], ["N", 0.1667, 0.6667, 0.2344], ["N", 0.3333, 1.0, 0.2344], ["N", 0.1667, 0.1667, 0.2344], ["N", 0.3333, 0.5, 0.2344], ["N", 0.5, 0.8333, 0.2344], ["N", 0.5, 0.3333, 0.2344], ["N", 0.6667, 0.6667, 0.2344], ["N", 0.8333, 1.0, 0.2344], ["N", 0.6667, 0.1667, 0.2344], ["N", 0.8333, 0.5, 0.2344], ["N", 0.0, 0.8333, 0.2344], ["N", 1.0, 0.3333, 0.2344], ["H", 0.3333, 1.0, 0.2561], ["H", 0.1667, 0.1667, 0.2561], ["H", 0.3333, 0.5, 0.2561], ["H", 0.5, 0.8333, 0.2561], ["H", 0.6667, 0.6667, 0.2561], ["H", 0.6667, 0.1667, 0.2561], ["H", 0.8333, 0.5, 0.2561], ["H", 0.0, 0.8333, 0.2561], ["H", 1.0, 0.3333, 0.2561], ["O", 0.1792, 0.7498, 0.8783], ["P", 0.7281, 0.8029, 0.8917], ["O", 0.4989, 0.7632, 0.7993], ["P", 0.101, 0.4819, 0.8024], ["O", 0.3013, 0.4624, 0.9225], ["O", 0.9586, 0.9758, 0.6348], ["O", 0.7682, 0.4359, 0.9241], ["O", 0.2052, 0.2511, 0.7227], ["O", 0.6772, 0.283, 0.9651], ["O", 0.883, 0.8647, 0.8925], ["P", 0.6291, 0.5606, 0.6566], ["O", 0.7156, 0.8264, 0.9633], ["O", 0.1852, 0.4018, 0.8059], ["O", 0.5286, 0.3279, 0.7897], ["O", 0.9661, 0.6639, 0.9209], ["O", 0.1705, 0.8345, 0.6417], ["O", 0.7011, 0.8878, 0.633], ["O", 0.9123, 0.365, 0.7247], ["O", 0.7307, 0.2269, 0.6688], ["O", 0.9234, 0.6145, 0.6969], ["O", 0.481, 0.0557, 0.7895], ["P", 0.0771, 0.8622, 0.8148], ["P", 0.4339, 0.3413, 0.8583], ["O", 0.2224, 0.5395, 0.9662], ["P", 0.6337, 0.2987, 0.9353], ["O", 0.6807, 0.5964, 0.7602], ["O", 0.7345, 0.6403, 0.8187], ["Hf", 0.0228, 0.7886, 0.8858], ["P", 0.981, 0.2137, 0.9355], ["P", 0.301, 0.738, 0.8908], ["O", 0.1665, 0.84, 0.9618], ["O", 0.2944, 0.399, 0.6782], ["P", 0.1917, 0.301, 0.8306], ["O", 0.0612, 0.8679, 0.847], ["Hf", 0.8359, 0.1835, 0.6981], ["O", 0.0192, 0.9561, 0.9612], ["Hf", 0.2558, 0.0267, 0.6682], ["O", 0.625, 0.2014, 0.7476], ["O", 0.3585, 0.6604, 0.6335], ["O", 0.8545, 0.0802, 0.7342], ["O", 0.6069, 0.1796, 0.9157], ["O", 0.8356, 0.0209, 0.6761], ["O", 0.7677, 0.6461, 0.6379], ["P", 0.2034, 0.5083, 0.9343], ["O", 0.8364, 0.1341, 0.9238], ["O", 0.674, 0.9018, 0.893], ["O", 0.6647, 0.6906, 0.917], ["O", 0.4025, 0.8834, 0.9038], ["Hf", 0.359, 0.1505, 0.8012], ["O", 0.3002, 0.0916, 0.7111], ["O", 0.0476, 0.4394, 0.7702], ["O", 0.6261, 0.0302, 0.7034], ["O", 0.3613, 0.6719, 0.8734], ["O", 0.8393, 0.6234, 0.8666], ["P", 0.024, 0.7207, 0.7187], ["Hf", 0.853, 0.7342, 0.7796], ["O", 0.4668, 0.1169, 0.6715], ["P", 0.9617, 0.4732, 0.7477], ["O", 0.4219, 0.216, 0.8431], ["O", 0.1452, 0.8248, 0.6999], ["O", 0.5149, 0.3294, 0.9364], ["P", 0.7183, 0.6111, 0.8498], ["P", 0.1456, 0.9542, 0.9479], ["O", 0.609, 0.2852, 0.6319], ["O", 0.5257, 0.5715, 0.9605], ["O", 0.3049, 0.3264, 0.9723], ["P", 0.7519, 0.964, 0.7529], ["O", 0.9747, 0.2014, 0.9685], ["P", 0.8417, 0.0057, 0.6442], ["O", 0.1872, 0.5883, 0.68], ["Hf", 0.0676, 0.6465, 0.6644], ["Hf", 0.3761, 0.6095, 0.6712], ["O", 0.2162, 0.6361, 0.9188], ["P", 0.5314, 0.8951, 0.7175], ["P", 0.3737, 0.6679, 0.7837], ["O", 0.2335, 0.6383, 0.7991], ["O", 0.3832, 0.3101, 0.8883], ["O", 0.8781, 0.1503, 0.6312], ["O", 0.0737, 0.6256, 0.7372], ["O", 0.2783, 0.1434, 0.7614], ["O", 0.2794, 0.0993, 0.9548], ["O", 0.5001, 0.763, 0.9366], ["O", 0.6792, 0.0292, 0.7721], ["O", 0.3533, 0.4043, 0.8417], ["O", 0.5643, 0.0391, 0.6337], ["P", 0.1725, 0.2658, 0.69], ["O", 0.2327, 0.9417, 0.8081], ["O", 0.1387, 0.9435, 0.9158], ["P", 0.314, 0.2012, 0.7316], ["O", 0.6406, 0.4651, 0.6768], ["O", 0.8033, 0.6144, 0.9623], ["O", 0.4284, 0.778, 0.7], ["O", 0.2888, 0.119, 0.6325], ["O", 0.6261, 0.8484, 0.7343], ["O", 0.4564, 0.3342, 0.73], ["O", 0.9625, 0.5142, 0.9616], ["P", 0.5932, 0.1687, 0.6518], ["O", 0.0882, 0.2634, 0.8528], ["O", 0.6667, 0.7094, 0.864], ["O", 0.9671, 0.7786, 0.7406], ["O", 0.551, 0.9988, 0.962], ["O", 0.0058, 0.7131, 0.8018], ["O", 0.149, 0.1342, 0.6755], ["O", 0.5919, 0.4596, 0.8567], ["O", 0.9983, 0.4642, 0.8232], ["O", 0.5843, 0.6592, 0.6716], ["O", 0.0961, 0.186, 0.9251], ["Hf", 0.6245, 0.4035, 0.7552], ["O", 0.8441, 0.4819, 0.762], ["P", 0.5967, 0.7112, 0.9455], ["P", 0.8801, 0.5617, 0.9435], ["P", 0.5616, 0.0662, 0.7636], ["O", 0.9809, 0.5163, 0.6339], ["O", 0.0423, 0.2779, 0.69], ["O", 0.5043, 0.4856, 0.6342], ["O", 0.994, 0.9215, 0.8002], ["Hf", 0.5903, 0.9841, 0.9233], ["O", 0.2058, 0.195, 0.8128], ["Hf", 0.3127, 0.2873, 0.9307], ["O", 0.8001, 0.8877, 0.7708], ["O", 0.3531, 0.6003, 0.7562], ["O", 0.0484, 0.3814, 0.929], ["O", 0.4606, 0.9345, 0.7432]]}, "structure_after_r2scan": {"lattice_angstrom": [[9.567, 5.524, 0.0], [-9.567, 5.524, 0.0], [0.0, 0.0, 47.056]], "sites_fractional": [["Ga", 0.997, 0.5056, 0.5965], ["Ga", 0.1701, 0.8372, 0.6008], ["Ga", 0.9976, 0.9967, 0.5959], ["Ga", 0.1657, 0.3334, 0.5896], ["Ga", 0.3362, 0.6691, 0.5961], ["Ga", 0.3355, 0.1672, 0.5962], ["Ga", 0.5016, 0.4995, 0.5961], ["Ga", 0.6686, 0.8377, 0.5953], ["Ga", 0.5074, 0.0046, 0.5963], ["Ga", 0.6629, 0.3307, 0.5949], ["Ga", 0.8223, 0.6629, 0.6001], ["Ga", 0.8363, 0.1654, 0.5939], ["N", 0.1689, 0.6713, 0.5839], ["N", 0.3356, 0.9979, 0.5835], ["N", 0.1643, 0.1649, 0.5825], ["N", 0.3341, 0.4996, 0.5824], ["N", 0.5019, 0.8366, 0.5825], ["N", 0.4972, 0.3321, 0.5815], ["N", 0.6645, 0.6692, 0.5826], ["N", 0.8361, 0.9999, 0.5802], ["N", 0.6724, 0.1693, 0.5814], ["N", 0.8272, 0.5013, 0.5831], ["N", 0.9986, 0.8279, 0.5854], ["N", 0.0008, 0.3392, 0.5825], ["Ga", 0.1673, 0.6686, 0.5421], ["Ga", 0.3332, 0.9983, 0.5419], ["Ga", 0.1663, 0.1647, 0.5405], ["Ga", 0.3354, 0.5017, 0.5405], ["Ga", 0.5009, 0.8345, 0.5413], ["Ga", 0.4995, 0.333, 0.5408], ["Ga", 0.6674, 0.6675, 0.5415], ["Ga", 0.8335, 0.9994, 0.5401], ["Ga", 0.6669, 0.1668, 0.5406], ["Ga", 0.8318, 0.5008, 0.5417], ["Ga", 0.9996, 0.831, 0.5427], ["Ga", 0.9987, 0.3345, 0.5404], ["N", 0.0, 0.5, 0.5275], ["N", 0.1667, 0.8333, 0.5275], ["N", 0.0, 0.0, 0.5275], ["N", 0.1667, 0.3333, 0.5275], ["N", 0.3333, 0.6667, 0.5275], ["N", 0.3333, 0.1667, 0.5275], ["N", 0.5, 0.5, 0.5275], ["N", 0.6667, 0.8333, 0.5275], ["N", 0.5, 0.0, 0.5275], ["N", 0.6667, 0.3333, 0.5275], ["N", 0.8333, 0.6667, 0.5275], ["N", 0.8333, 0.1667, 0.5275], ["Ga", 0.0, 0.5, 0.4859], ["Ga", 0.1667, 0.8333, 0.4859], ["Ga", 0.0, 0.0, 0.4859], ["Ga", 0.1667, 0.3333, 0.4859], ["Ga", 0.3333, 0.6667, 0.4859], ["Ga", 0.3333, 0.1667, 0.4859], ["Ga", 0.5, 0.5, 0.4859], ["Ga", 0.6667, 0.8333, 0.4859], ["Ga", 0.5, 0.0, 0.4859], ["Ga", 0.6667, 0.3333, 0.4859], ["Ga", 0.8333, 0.6667, 0.4859], ["Ga", 0.8333, 0.1667, 0.4859], ["N", 0.1667, 0.6667, 0.4723], ["N", 0.3333, 1.0, 0.4723], ["N", 0.1667, 0.1667, 0.4723], ["N", 0.3333, 0.5, 0.4723], ["N", 0.5, 0.8333, 0.4723], ["N", 0.5, 0.3333, 0.4723], ["N", 0.6667, 0.6667, 0.4723], ["N", 0.8333, 1.0, 0.4723], ["N", 0.6667, 0.1667, 0.4723], ["N", 0.8333, 0.5, 0.4723], ["N", 0.0, 0.8333, 0.4723], ["N", 1.0, 0.3333, 0.4723], ["Ga", 0.1667, 0.6667, 0.4307], ["Ga", 0.3333, 1.0, 0.4307], ["Ga", 0.1667, 0.1667, 0.4307], ["Ga", 0.3333, 0.5, 0.4307], ["Ga", 0.5, 0.8333, 0.4307], ["Ga", 0.5, 0.3333, 0.4307], ["Ga", 0.6667, 0.6667, 0.4307], ["Ga", 0.8333, 1.0, 0.4307], ["Ga", 0.6667, 0.1667, 0.4307], ["Ga", 0.8333, 0.5, 0.4307], ["Ga", 0.0, 0.8333, 0.4307], ["Ga", 1.0, 0.3333, 0.4307], ["N", 0.0, 0.5, 0.4171], ["N", 0.1667, 0.8333, 0.4171], ["N", 0.0, 0.0, 0.4171], ["N", 0.1667, 0.3333, 0.4171], ["N", 0.3333, 0.6667, 0.4171], ["N", 0.3333, 0.1667, 0.4171], ["N", 0.5, 0.5, 0.4171], ["N", 0.6667, 0.8333, 0.4171], ["N", 0.5, 0.0, 0.4171], ["N", 0.6667, 0.3333, 0.4171], ["N", 0.8333, 0.6667, 0.4171], ["N", 0.8333, 0.1667, 0.4171], ["Ga", 0.0, 0.5, 0.3755], ["Ga", 0.1667, 0.8333, 0.3755], ["Ga", 0.0, 0.0, 0.3755], ["Ga", 0.1667, 0.3333, 0.3755], ["Ga", 0.3333, 0.6667, 0.3755], ["Ga", 0.3333, 0.1667, 0.3755], ["Ga", 0.5, 0.5, 0.3755], ["Ga", 0.6667, 0.8333, 0.3755], ["Ga", 0.5, 0.0, 0.3755], ["Ga", 0.6667, 0.3333, 0.3755], ["Ga", 0.8333, 0.6667, 0.3755], ["Ga", 0.8333, 0.1667, 0.3755], ["N", 0.1667, 0.6667, 0.3619], ["N", 0.3333, 1.0, 0.3619], ["N", 0.1667, 0.1667, 0.3619], ["N", 0.3333, 0.5, 0.3619], ["N", 0.5, 0.8333, 0.3619], ["N", 0.5, 0.3333, 0.3619], ["N", 0.6667, 0.6667, 0.3619], ["N", 0.8333, 1.0, 0.3619], ["N", 0.6667, 0.1667, 0.3619], ["N", 0.8333, 0.5, 0.3619], ["N", 0.0, 0.8333, 0.3619], ["N", 1.0, 0.3333, 0.3619], ["H", 0.3333, 1.0, 0.3402], ["H", 0.1667, 0.1667, 0.3402], ["H", 0.3333, 0.5, 0.3402], ["H", 0.5, 0.8333, 0.3402], ["H", 0.6667, 0.6667, 0.3402], ["H", 0.6667, 0.1667, 0.3402], ["H", 0.8333, 0.5, 0.3402], ["H", 0.0, 0.8333, 0.3402], ["H", 1.0, 0.3333, 0.3402], ["Ga", 0.9983, 0.5046, 0.0001], ["Ga", 0.1695, 0.8372, 0.0014], ["Ga", 0.9985, 0.9941, 0.9998], ["Ga", 0.1723, 0.3326, 0.9991], ["Ga", 0.3245, 0.6571, 0.0004], ["Ga", 0.3269, 0.1732, 0.9969], ["Ga", 0.491, 0.499, 0.9978], ["Ga", 0.6693, 0.833, 0.0017], ["Ga", 0.507, 0.002, 0.9988], ["Ga", 0.6666, 0.3287, 0.0028], ["Ga", 0.828, 0.6612, 0.0016], ["Ga", 0.8472, 0.1734, 0.0009], ["N", 0.166, 0.6697, 0.0135], ["N", 0.3399, 0.0078, 0.0121], ["N", 0.1603, 0.1599, 0.014], ["N", 0.3333, 0.5015, 0.0152], ["N", 0.4959, 0.8274, 0.0121], ["N", 0.4989, 0.3339, 0.0116], ["N", 0.6637, 0.6631, 0.0142], ["N", 0.836, 0.0009, 0.0134], ["N", 0.6748, 0.1648, 0.0144], ["N", 0.8309, 0.4971, 0.015], ["N", 0.9971, 0.8278, 0.0141], ["N", 0.0087, 0.3443, 0.0139], ["Ga", 0.1665, 0.6669, 0.0552], ["Ga", 0.3351, 0.0024, 0.0542], ["Ga", 0.1662, 0.1659, 0.055], ["Ga", 0.3337, 0.5001, 0.0555], ["Ga", 0.4988, 0.8322, 0.0546], ["Ga", 0.4987, 0.3336, 0.0543], ["Ga", 0.6657, 0.6653, 0.0552], ["Ga", 0.8344, 0.0005, 0.0552], ["Ga", 0.6679, 0.1658, 0.0555], ["Ga", 0.8335, 0.5, 0.0558], ["Ga", 0.9994, 0.8327, 0.0553], ["Ga", 0.002, 0.3355, 0.0551], ["N", 0.0, 0.5, 0.0688], ["N", 0.1667, 0.8333, 0.0688], ["N", 0.0, 0.0, 0.0688], ["N", 0.1667, 0.3333, 0.0688], ["N", 0.3333, 0.6667, 0.0688], ["N", 0.3333, 0.1667, 0.0688], ["N", 0.5, 0.5, 0.0688], ["N", 0.6667, 0.8333, 0.0688], ["N", 0.5, 0.0, 0.0688], ["N", 0.6667, 0.3333, 0.0688], ["N", 0.8333, 0.6667, 0.0688], ["N", 0.8333, 0.1667, 0.0688], ["Ga", 0.0, 0.5, 0.1104], ["Ga", 0.1667, 0.8333, 0.1104], ["Ga", 0.0, 0.0, 0.1104], ["Ga", 0.1667, 0.3333, 0.1104], ["Ga", 0.3333, 0.6667, 0.1104], ["Ga", 0.3333, 0.1667, 0.1104], ["Ga", 0.5, 0.5, 0.1104], ["Ga", 0.6667, 0.8333, 0.1104], ["Ga", 0.5, 0.0, 0.1104], ["Ga", 0.6667, 0.3333, 0.1104], ["Ga", 0.8333, 0.6667, 0.1104], ["Ga", 0.8333, 0.1667, 0.1104], ["N", 0.1667, 0.6667, 0.124], ["N", 0.3333, 1.0, 0.124], ["N", 0.1667, 0.1667, 0.124], ["N", 0.3333, 0.5, 0.124], ["N", 0.5, 0.8333, 0.124], ["N", 0.5, 0.3333, 0.124], ["N", 0.6667, 0.6667, 0.124], ["N", 0.8333, 1.0, 0.124], ["N", 0.6667, 0.1667, 0.124], ["N", 0.8333, 0.5, 0.124], ["N", 0.0, 0.8333, 0.124], ["N", 1.0, 0.3333, 0.124], ["Ga", 0.1667, 0.6667, 0.1656], ["Ga", 0.3333, 1.0, 0.1656], ["Ga", 0.1667, 0.1667, 0.1656], ["Ga", 0.3333, 0.5, 0.1656], ["Ga", 0.5, 0.8333, 0.1656], ["Ga", 0.5, 0.3333, 0.1656], ["Ga", 0.6667, 0.6667, 0.1656], ["Ga", 0.8333, 1.0, 0.1656], ["Ga", 0.6667, 0.1667, 0.1656], ["Ga", 0.8333, 0.5, 0.1656], ["Ga", 0.0, 0.8333, 0.1656], ["Ga", 1.0, 0.3333, 0.1656], ["N", 0.0, 0.5, 0.1792], ["N", 0.1667, 0.8333, 0.1792], ["N", 0.0, 0.0, 0.1792], ["N", 0.1667, 0.3333, 0.1792], ["N", 0.3333, 0.6667, 0.1792], ["N", 0.3333, 0.1667, 0.1792], ["N", 0.5, 0.5, 0.1792], ["N", 0.6667, 0.8333, 0.1792], ["N", 0.5, 0.0, 0.1792], ["N", 0.6667, 0.3333, 0.1792], ["N", 0.8333, 0.6667, 0.1792], ["N", 0.8333, 0.1667, 0.1792], ["Ga", 0.0, 0.5, 0.2208], ["Ga", 0.1667, 0.8333, 0.2208], ["Ga", 0.0, 0.0, 0.2208], ["Ga", 0.1667, 0.3333, 0.2208], ["Ga", 0.3333, 0.6667, 0.2208], ["Ga", 0.3333, 0.1667, 0.2208], ["Ga", 0.5, 0.5, 0.2208], ["Ga", 0.6667, 0.8333, 0.2208], ["Ga", 0.5, 0.0, 0.2208], ["Ga", 0.6667, 0.3333, 0.2208], ["Ga", 0.8333, 0.6667, 0.2208], ["Ga", 0.8333, 0.1667, 0.2208], ["N", 0.1667, 0.6667, 0.2344], ["N", 0.3333, 1.0, 0.2344], ["N", 0.1667, 0.1667, 0.2344], ["N", 0.3333, 0.5, 0.2344], ["N", 0.5, 0.8333, 0.2344], ["N", 0.5, 0.3333, 0.2344], ["N", 0.6667, 0.6667, 0.2344], ["N", 0.8333, 1.0, 0.2344], ["N", 0.6667, 0.1667, 0.2344], ["N", 0.8333, 0.5, 0.2344], ["N", 0.0, 0.8333, 0.2344], ["N", 1.0, 0.3333, 0.2344], ["H", 0.3333, 1.0, 0.2561], ["H", 0.1667, 0.1667, 0.2561], ["H", 0.3333, 0.5, 0.2561], ["H", 0.5, 0.8333, 0.2561], ["H", 0.6667, 0.6667, 0.2561], ["H", 0.6667, 0.1667, 0.2561], ["H", 0.8333, 0.5, 0.2561], ["H", 0.0, 0.8333, 0.2561], ["H", 1.0, 0.3333, 0.2561], ["O", 0.1803, 0.7618, 0.8779], ["P", 0.7317, 0.8165, 0.8926], ["O", 0.4814, 0.7974, 0.8001], ["P", 0.0917, 0.4867, 0.8035], ["O", 0.3023, 0.4719, 0.9218], ["O", 0.961, 0.9782, 0.6349], ["O", 0.7691, 0.4463, 0.9239], ["O", 0.2009, 0.2585, 0.722], ["O", 0.6775, 0.293, 0.9649], ["O", 0.886, 0.8771, 0.8948], ["P", 0.6297, 0.5621, 0.6569], ["O", 0.7156, 0.835, 0.9631], ["O", 0.1852, 0.4181, 0.8086], ["O", 0.5301, 0.3444, 0.7873], ["O", 0.9674, 0.676, 0.9208], ["O", 0.1693, 0.8406, 0.642], ["O", 0.7029, 0.8888, 0.6333], ["O", 0.9147, 0.3657, 0.7251], ["O", 0.7312, 0.2271, 0.6689], ["O", 0.9212, 0.6215, 0.6989], ["O", 0.483, 0.0734, 0.7889], ["P", 0.0805, 0.8839, 0.8157], ["P", 0.4381, 0.356, 0.8586], ["O", 0.2248, 0.5502, 0.9657], ["P", 0.6334, 0.3107, 0.9354], ["O", 0.6911, 0.6119, 0.7592], ["O", 0.7315, 0.6509, 0.8189], ["Hf", 0.0274, 0.8042, 0.8859], ["P", 0.9807, 0.2246, 0.9351], ["P", 0.3023, 0.7501, 0.8904], ["O", 0.1706, 0.8485, 0.9618], ["O", 0.2957, 0.4112, 0.6784], ["P", 0.1941, 0.3144, 0.8318], ["O", 0.0638, 0.8934, 0.848], ["Hf", 0.8368, 0.1843, 0.6982], ["O", 0.0242, 0.9652, 0.9613], ["Hf", 0.2582, 0.0349, 0.6682], ["O", 0.6227, 0.2126, 0.7459], ["O", 0.3647, 0.6654, 0.6334], ["O", 0.8554, 0.0814, 0.7346], ["O", 0.6034, 0.1906, 0.9157], ["O", 0.8385, 0.0225, 0.6763], ["O", 0.7702, 0.6498, 0.6385], ["P", 0.2053, 0.5191, 0.9338], ["O", 0.8365, 0.1487, 0.9232], ["O", 0.6771, 0.9151, 0.894], ["O", 0.6616, 0.6993, 0.9168], ["O", 0.402, 0.8946, 0.904], ["Hf", 0.3632, 0.1692, 0.8004], ["O", 0.2972, 0.0992, 0.7112], ["O", 0.0451, 0.4407, 0.7711], ["O", 0.6268, 0.0314, 0.7036], ["O", 0.364, 0.6852, 0.8732], ["O", 0.8447, 0.6403, 0.8661], ["P", 0.0265, 0.7263, 0.7201], ["Hf", 0.8556, 0.7493, 0.7806], ["O", 0.4684, 0.121, 0.6723], ["P", 0.961, 0.4742, 0.748], ["O", 0.4339, 0.2379, 0.842], ["O", 0.1468, 0.8286, 0.7011], ["O", 0.5162, 0.3436, 0.9369], ["P", 0.7213, 0.6273, 0.8502], ["P", 0.151, 0.9639, 0.9482], ["O", 0.6115, 0.2865, 0.6322], ["O", 0.5242, 0.5818, 0.9607], ["O", 0.3017, 0.335, 0.9715], ["P", 0.7498, 0.9726, 0.7542], ["O", 0.9724, 0.2083, 0.968], ["P", 0.8434, 0.0073, 0.6443], ["O", 0.1848, 0.5981, 0.6789], ["Hf", 0.0608, 0.654, 0.6648], ["Hf", 0.3757, 0.6202, 0.6717], ["O", 0.2162, 0.6455, 0.9181], ["P", 0.5298, 0.9003, 0.7187], ["P", 0.3603, 0.6904, 0.7851], ["O", 0.2169, 0.6468, 0.8007], ["O", 0.3842, 0.3155, 0.8883], ["O", 0.878, 0.1513, 0.6314], ["O", 0.0739, 0.6272, 0.7379], ["O", 0.2756, 0.1562, 0.7612], ["O", 0.2844, 0.1085, 0.9557], ["O", 0.499, 0.7733, 0.9368], ["O", 0.6815, 0.0469, 0.7717], ["O", 0.3559, 0.4188, 0.8427], ["O", 0.5604, 0.0382, 0.6344], ["P", 0.1733, 0.2757, 0.6892], ["O", 0.2362, 0.9613, 0.8093], ["O", 0.1465, 0.9569, 0.916], ["P", 0.3115, 0.2111, 0.7312], ["O", 0.6443, 0.4708, 0.6777], ["O", 0.8044, 0.6235, 0.9623], ["O", 0.426, 0.7813, 0.7018], ["O", 0.2956, 0.1256, 0.6326], ["O", 0.6222, 0.8542, 0.7364], ["O", 0.4529, 0.3446, 0.7292], ["O", 0.9645, 0.5252, 0.9614], ["P", 0.5931, 0.1697, 0.6522], ["O", 0.0926, 0.2714, 0.8546], ["O", 0.6763, 0.7312, 0.8639], ["O", 0.9758, 0.7873, 0.7426], ["O", 0.5575, 0.0106, 0.9621], ["O", 0.007, 0.7318, 0.8042], ["O", 0.1549, 0.1474, 0.6741], ["O", 0.5941, 0.4796, 0.859], ["O", 0.9816, 0.4623, 0.823], ["O", 0.5806, 0.659, 0.671], ["O", 0.0954, 0.1958, 0.9248], ["Hf", 0.6274, 0.4179, 0.7529], ["O", 0.8424, 0.4822, 0.7619], ["P", 0.5951, 0.7208, 0.9455], ["P", 0.8818, 0.5724, 0.9432], ["P", 0.5619, 0.0808, 0.7629], ["O", 0.981, 0.5268, 0.6338], ["O", 0.0416, 0.285, 0.6884], ["O", 0.5095, 0.4815, 0.634], ["O", 0.9988, 0.9419, 0.8003], ["Hf", 0.5905, 0.9969, 0.923], ["O", 0.2103, 0.2124, 0.8132], ["Hf", 0.3114, 0.2961, 0.9305], ["O", 0.7929, 0.897, 0.7736], ["O", 0.3445, 0.619, 0.7582], ["O", 0.0497, 0.392, 0.9289], ["O", 0.46, 0.9458, 0.7433]]}, "definitions": "The barrier for holes is the channel's valence edge less the insulator's, and that for electrons is the insulator's conduction edge less the channel's. By our own rule, the glass's valence edge passes over one filled level for every 20 anions, which in oxides usually puts it 0.2 to 0.7 eV under the highest, and with nitrogen can put it further. Its conduction edge passes over up to as many empty levels that are spread over fewer than ten atoms.", "run_times": ["r²SCAN and HSE06 on the channel's crystal (4 atoms): 11 s on 16 vCPUs (Intel Xeon).", "melt, quench and vibrations of the glass with PET-MAD, 6 runs (107 atoms): 994 to 3,502 s each on 4 vCPUs (AMD EPYC, Intel Xeon).", "r²SCAN relaxation of the glass in the DFT code, 6 runs (107 atoms): 301 to 985 s each on 16 vCPUs (AMD EPYC, Intel Xeon).", "levels of the glass in the DFT code, once with HSE06 and twice with dielectric-dependent PBE0, 6 runs (107 atoms): 343 to 1,251 s each on 16 vCPUs (AMD EPYC, Intel Xeon).", "melt and quench of the insulator on the channel with PET-MAD, 10 runs (291 atoms): 804 to 2,392 s each on 16 vCPUs (AMD EPYC, Intel Xeon).", "r²SCAN relaxation of the stack in the DFT code, 10 runs (381 atoms): 483 to 1,028 s each on 16 vCPUs (AMD EPYC, Intel Xeon)."]}